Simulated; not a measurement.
{"formula": "C16H14BrNO4", "space_group": "P2_1", "property": "Bader charges", "method": {"name": "r²SCAN+rVV10, with Bader's analysis of the density", "program": "our DFT code", "known_error": "In our tests on over 100 crystals, our DFT code's and VASP's mean charges of an element differed by 0.01 e in the median, and by about 0.3 e at most, in perchlorates, where our DFT code's match a calculation with all the electrons."}, "notes": ["Sites are numbered by element in the order of the structure's list, and are given only where an element's atoms differ by 0.05 e or more.", "A Bader charge is not an oxidation state: in a salt it's usually smaller, and in an alloy it also counts how the atoms share the space.", "Our own script averages the atoms' charges, and gives any maximum of the density on a bond between two like atoms of a non-metal or metalloid to those atoms.", "The remaining notes are on the crystal's structure and ground state.", "In a crystal of molecules, the gap in r²SCAN+rVV10 was typically 35 to 45% narrower than by G₀W₀ in our tests."], "values": {"mean_charges_e": {"C": 0.31, "H": 0.08, "O": -1.17, "N": -1.27, "Br": -0.06}, "charges_of_unlike_sites_e": {"C1": -0.06, "C2": 0.53, "C3": -0.16, "C4": 1.03, "C5": 0.49, "C6": 0.38, "C7": 0.01, "C8": -0.04, "C9": -0.06, "C10": -0.06, "C11": -0.05, "C12": -0.04, "C13": -0.04, "C14": 2.16, "C15": 0.39, "C16": 0.45, "H1": 0.09, "H2": 0.11, "H3": 0.06, "H4": 0.1, "H5": 0.06, "H6": 0.05, "H7": 0.12, "H8": 0.09, "H9": 0.11, "H10": 0.05, "H11": 0.08, "H12": 0.04, "H13": 0.07, "H14": 0.04, "O1": -1.07, "O2": -1.2, "O3": -1.26, "O4": -1.14}, "mean_basin_volumes_Å3": {"C": 9.0, "H": 6.2, "O": 15.1, "N": 10.3, "Br": 36.1}}, "structure": {"cell": {"a": 11.5, "b": 5.468, "c": 11.622, "beta": 111.25}, "sites": [["C", "2a", 0.0204, 0.0011, 0.38], ["C", "2a", 0.0158, 0.8277, 0.2747], ["C", "2a", 0.1098, 0.9064, 0.2187], ["C", "2a", 0.1465, 0, 0.483], ["C", "2a", 0.1983, 0.6349, 0.3741], ["C", "2a", 0.2268, 0.7676, 0.4999], ["C", "2a", 0.2182, 0.7974, 0.278], ["C", "2a", 0.244, 0.7691, 0.8886], ["C", "2a", 0.2746, 0.5588, 0.9608], ["C", "2a", 0.2918, 0.8065, 0.796], ["C", "2a", 0.3518, 0.3837, 0.9386], ["C", "2a", 0.3691, 0.6313, 0.7733], ["C", "2a", 0.3981, 0.4195, 0.8447], ["C", "2a", 0.4179, 0.0103, 0.551], ["C", "2a", 0.43, 0.6747, 0.68], ["C", "2a", 0.4545, 0.3435, 0.2671], ["H", "2a", -0.0036, 0.1897, 0.3495], ["H", "2a", 0.0466, 0.4323, 0.5802], ["H", "2a", 0.0792, 0.3019, 0.7908], ["H", "2a", 0.1928, 0.6411, 0.5538], ["H", "2a", 0.1823, 0.9038, 0.9046], ["H", "2a", 0.2369, 0.531, 0.0329], ["H", "2a", 0.2459, 0.4588, 0.3883], ["H", "2a", 0.2686, 0.9717, 0.7405], ["H", "2a", 0.3071, 0.8271, 0.2691], ["H", "2a", 0.3753, 0.2173, 0.9929], ["H", "2a", 0.3676, 0.2497, 0.2563], ["H", "2a", 0.4573, 0.282, 0.8266], ["H", "2a", 0.4562, 0.4993, 0.651], ["H", "2a", 0.4496, 0.4253, 0.18], ["O", "2a", 0.0656, 0.5976, 0.3286], ["O", "2a", 0.1817, 0.1711, 0.5538], ["O", "2a", 0.3842, 0.149, 0.4636], ["O", "2a", 0.4715, 0.5376, 0.355], ["N", "2a", 0.3556, 0.8152, 0.5719], ["Br", "2a", 0.0758, 0.1564, 0.1004]], "relaxed_in": "r²SCAN+rVV10", "starting_structure": "a measured one from the Crystallography Open Database"}, "ground_state": {"method": "r²SCAN+rVV10", "program": "our DFT code", "energy_above_hull_meV_per_atom": 285, "magnetic_order": "none"}, "run_times": {"this_property": ["Our DFT code, r²SCAN+rVV10 single point with Bader charges (72 atoms, 72 k-points): 81 s on 16 vCPUs (Intel Xeon)."]}}